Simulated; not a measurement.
{"formula": "BaCa2Ga", "space_group": "Cmcm", "property": "magnetic ground state among collinear orders", "method": {"name": "r²SCAN", "program": "dft", "known_error": "On metals with no moment on V to Ni or in an f shell in our tests, it told rightly whether a magnet has a net moment or is an antiferromagnet in 4 of 7, gave moments to 7 of 18 that have no magnetic order, and made weak magnets' moments several times too large. Its competing phases and elements may have used any of our builds. Put on one zero, their energies agreed within 0.13 meV per atom in nine of ten, but about one magnetic run in fifty ended in another state."}, "notes": ["The moments are spins alone, and a site's is that within a sphere whose radius is about 0.4 of its atom's shortest bond.", "The polarisation is averaged over about 0.1 eV."], "caution": "Some of these results are doubtful; see the notes after them.", "structure": {"cell": {"a": 5.309, "b": 13.284, "c": 8.57}, "sites": [["Ba", "4c", 0, 0.0543, 0.25], ["Ca", "8f", 0, 0.3353, 0.0475], ["Ga", "4c", 0, 0.7946, 0.25]], "relaxed_in": "r²SCAN", "starting_structure": "a calculated one from the Alexandria database"}, "values": {"magnetic_order": "ferromagnetic", "kind_of_order_is_decided_in_this_method": false, "net_moment_μB_per_formula_unit": 0.95, "magnetisation_T": 0.073, "site_moments_μB": {"Ba": 0.09, "Ca": 0.06}, "spin_polarisation_at_fermi_level_percent": 52, "list_of_orders": [{"order": "parallel spins", "energy_meV_per_magnetic_atom": 0}, {"order": "no moments", "energy_meV_per_magnetic_atom": 30}]}, "ground_state": {"method": "r²SCAN", "program": "dft", "energy_above_hull_meV_per_atom": 12}, "notes_on_the_results": {"notes": ["By their coarse meshes of k-points, the list's energies can be several meV off.", "The magnetic order is undecided, since a rougher run with opposed spins, which are slight within the atomic spheres, ended near or below parallel spins and wasn't followed up. The values are for the lowest of the other states. DFT often gives a metal weak moments that the real one lacks, so this one's may not be real.", "No state is clearly lower than this one, of those found from seven collinear starts. The list's distances and energies, per Ba or Ca atom, are from rougher runs with fewer k-points, on the structure relaxed from parallel spins. With the two compared states relaxed and with the full k-points, the best other state lies 29 meV per Ba or Ca atom higher. Most of the moment lies outside the spheres of the atoms that count as magnetic, so these energies aren't couplings between those atoms' spins. One rougher run, whose opposed spins are slight within the atomic spheres, ended 0.9 meV per Ba or Ca atom below parallel spins, and isn't counted among the other states. So parallel spins may lead by less or not at all."]}}